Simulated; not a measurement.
{"formula": "Na2UF6", "space_group": "P-3", "property": "orbital make-up of the electronic states", "method": {"name": "r²SCAN+U (U = 1 eV on uranium), with Löwdin's projections of the states", "program": "dft", "known_error": "We haven't tested it with a U on an f shell, and without a U another choice of orbitals often changes a share by 10 to 60% of itself, and typically moves a centre by 0.1 eV, or by 0.3 for an early metal's d and 0.7 for a metal's p."}, "notes": ["The DFT code projects the states on free atoms' orbitals, made orthogonal by Löwdin's method, and our own script averages over energy, so counts and shares are approximate.", "A shell's centre is the mean energy of the middle 80% of its filled states, over all its element's atoms, and its marks are the means around their 10% and 90% points. Its count includes its share of the bonds, so a formally empty shell has one too.", "What a shell has below the lowest energy that is counted, as in the 2s bands of N, O and F, is left out, so its count can be short.", "Energies are from the valence-band top, and states are counted down to −12 eV. A shell may have gaps between its marks, so its centre is a mean and needn't be a level. Weight in a distant band can pull a mark far out, and the centre too.", "The U lowers the filled states of the shell that it acts on and raises the empty ones, so these figures depend on its size.", "In reality the 5f states of U are much changed by spin–orbit coupling and by correlation, which are left out, so their figures are only a rough guide.", "The shares of the highest filled and the lowest empty state are means over any states that are degenerate with them. Those within 0.3 eV can differ, since a flatter band nearby can outweigh that state.", "The rest of the states lies in shells that aren't named, such as most elements' outer s, or in no orbital, as between the atoms. Most metals' empty p shells aren't projected on, so their neighbours' counts and shares take in part of that weight.", "The d shell of U is wide enough to take in part of the neighbours' states, so its weight in the filled states can be too high.", "The remaining notes are on the crystal's structure and ground state.", "The ground state's moments on uranium are the spins alone, without the orbital moments that spin–orbit coupling brings. The real moments on uranium, and their order, may be quite different, or they may vanish.", "In our tests on UO₂, CeO₂ and CeF₃, the gap in r²SCAN+U was about 1 to 3 eV too narrow (against the measured gaps in Chen and Kaltsoyannis, J. Phys. Chem. C 126, 11426, 2022; Lukens et al., Chemical Science, 2023; and Itoh et al., Journal of Luminescence, 2009).", "With spin–orbit coupling a gap in r²SCAN+U is usually too narrow, so it needn't be nearer the real one than the gap without.", "r²SCAN+U can choose the wrong magnetic order, or give one to a crystal that really has none."], "caution": "The crystal's structure or ground state is in some doubt; see the notes after the results.", "values": {"filled_shells": {"U 6d": {"electrons_per_atom": 1.2, "centre_eV": -5.55, "lower_mark_eV": -6.2, "upper_mark_eV": -4.3}, "U 5f": {"electrons_per_atom": 2.6, "centre_eV": -0.95, "lower_mark_eV": -4.8, "upper_mark_eV": 0.0}, "F 2p": {"electrons_per_atom": 5.6, "centre_eV": -4.37, "lower_mark_eV": -5.8, "upper_mark_eV": -3.4}}, "shares_within_0.3_eV_of_the_valence_band_top_percent": {"U 5f": 93, "F 2p": 6, "the rest": 1}, "shares_within_0.3_eV_of_the_conduction_band_bottom_percent": {"U 5f": 92, "F 2p": 6, "U 6d": 1, "the rest": 1}, "shares_of_the_highest_filled_state_percent": {"U 5f": 92, "F 2p": 7, "the rest": 1}, "shares_of_the_lowest_empty_state_percent": {"U 5f": 92, "F 2p": 5, "U 6d": 1, "the rest": 2}}, "structure": {"cell": {"a": 6.085, "c": 7.165}, "sites": [["Na", "1a", 0, 0, 0], ["Na", "1b", 0, 0, 0.5], ["Na", "2d", "1/3", "2/3", 0.1255], ["U", "2d", "1/3", "2/3", 0.6428], ["F", "6g", 0.0841, 0.3917, 0.393], ["F", "6g", 0.0925, 0.384, 0.8559]], "relaxed_in": "r²SCAN+U (U = 1 eV on uranium)", "starting_structure": "a measured one from the Crystallography Open Database"}, "ground_state": {"method": "r²SCAN+U", "program": "dft", "energy_above_hull_meV_per_atom": 0, "magnetic_order": "antiferromagnetic", "kind_of_order_is_decided_in_this_method": false}, "notes_on_the_results": {"notes": ["The remaining notes are on the crystal's structure and ground state.", "The crystal's relaxation began in space group P3 with 18 atoms in the primitive cell, and ended within 0.03 Å of the higher symmetry of space group P-3.", "The magnetic order is undecided, since the lowest states are too close to rank with confidence.", "The gap depends on the order: in r²SCAN+U and on the same k-points, another state, with a net moment of 2.0 μB per formula unit, has a gap that is 0.14 eV narrower.", "The electrons with a U may settle in several states, and this is the lowest that a search found in this cell."]}, "run_times": {"this_property": ["r²SCAN+U single point with density of states (18 atoms, 100 k-points, 968-point k-mesh for the density of states, spin-polarised): 95 s on 16 vCPUs (AMD EPYC)."]}}